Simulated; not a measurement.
{"material": "amorphous SiO₂/largely crystalline HfO₂ with an oxide layer of 75% Ge and 25% Ta", "family": "dipole layers between amorphous silica and largely crystalline hafnia", "design": {"dopant": "Ta", "codopant": "Ge", "share": 75}, "added_cations_1e14_per_cm2": {"Ge": 5.44, "Ta": 1.81}, "method": "Learned potentials made this structure. NEP89 quenched the two films, and PET-MAD relaxed them, and then, with every mass set to 25 u, melted the middle of the stack at 5000 K, held it at 3200 K for 4.5 ps, cooled it to 1400 K in 9 ps and then to 100 K, and relaxed it. r²SCAN at 500 eV (PAW, Γ point, dipole correction) then relaxed it for up to 12 steps, towards 0.12 eV/Å. Atoms tagged 0 stayed where the potentials put them, and those tagged 2 moved as one body. The undoped stacks' and crystalline oxides' values were calculated beforehand in the DFT code, with the same PAW files. A threshold shift is the vacuum step of a blank, which is the same stack with a layer of HfO₂, less this stack's.", "check_against_measurements": "This method missed its check: for six elements, differences between mean shifts were 0.32 V off, where 0.25 was allowed and predicting no change gives 0.44. That supports a large change's direction, and not its size. The other quantities are unchecked. No measured shift was compared for Ge.", "limits": "There is no silicon channel, gate metal or fixed charge, and the layer was put at the interface by hand. The potentials have no explicit long-range electrostatics. PET-MAD's energies favour large dipoles more than r²SCAN's do, so it probably exaggerates differences between layers. The slab's free faces can set its gap. The melt's height is fixed by an assumed volume for each oxide, which the added thickness mostly repeats.", "note": "This is one small glass. Its step scatters from glass to glass by 0.6 to 1.2 V, depending on the layer, so only the mean of many is a prediction. A state's shares are as the DFT code divides it among the atoms, and another division would give other shares.", "zero_of_the_shifts": "The blank only adds HfO₂ to HfO₂, which should shift nothing, yet its vacuum step lies 0.26 ± 0.05 V from that of the stack with no layer, for an unknown cause. So the zero of these shifts is unsure by about that much, and those from the blank were mostly more negative than the measured ones. This layer's mean shift is negative from the blank and positive from the stack with no layer, so the calculation doesn't show which way it moves a threshold.", "threshold_shift_of_all_cells_V": {"mean": -0.209, "standard_error": 0.072, "cells": 126, "mean_from_the_stack_with_no_layer": 0.06}, "r2SCAN": {"vacuum_step_hafnia_less_silica_eV": -0.56, "slab_gap_eV": 3.069, "highest_filled_state_shares": {"O": 0.94, "Si": 0.0, "Hf": 0.06, "Ge": 0.0, "Ta": 0.0}, "lowest_empty_state_shares": {"O": 0.36, "Si": 0.0, "Hf": 0.1, "Ge": 0.02, "Ta": 0.52}, "threshold_shift_V": -1.033, "largest_force_left_eV_per_angstrom": 0.116, "dopants": {"Ge": {"effective_coordination_number": 4.35, "oxygen_bond_angstrom": 1.792, "share_of_its_oxygens_on_Si": 0.17, "share_of_its_oxygens_on_Hf": 0.71}, "Ta": {"effective_coordination_number": 5.02, "oxygen_bond_angstrom": 1.944, "share_of_its_oxygens_on_Si": 0.11, "share_of_its_oxygens_on_Hf": 0.56}}, "Si_O_Si_bridges": 45, "oxygens_on_one_Si": 6, "O_O_bonds": 0}, "structure_from_the_learned_potentials": {"cell_angstrom": [10.5, 10.5, 29.0], "elements": "O O O Si O O Si O O Si Si Si O O Si Si O Si O Si O Si Si Si O O Si O Si O O O Si Si O O Si O O Si O O Si O O O O O O O O O O Si O Si Si O O Si O O O O O O O O Si O O O O O O O Hf Hf Hf Hf Hf Hf O Hf O Hf O O O O Hf O Hf O O O Hf O O Hf O O O O O O Hf Hf O O O O Hf Hf O O O O O O O O O O Hf O O O O O Hf Hf Hf Hf O Hf O Hf O O O O O Hf O Ge Ta O Ge O O Ge O O O O O O Ge O Ta O O O O Ge Ge O O", "tags": "1001000010000011101111011111001000101000010000101111001100011000011101012112222121111112122211222211221111112121212121112122212122112222121212211111111111111111111111111", "positions_angstrom": [[0.875, 0.028, 15.251], [1.394, 6.51, 7.3], [8.62, 4.161, 5.043], [0.692, 6.399, 10.854], [8.257, 10.079, 8.582], [5.277, 7.773, 5.515], [3.845, 8.242, 6.082], [9.301, 0.424, 6.481], [4.964, 8.277, 10.089], [4.896, 7.31, 8.793], [1.675, 0.043, 8.668], [8.517, 4.153, 8.171], [9.757, 8.275, 7.214], [2.667, 0.768, 7.631], [7.946, 10.273, 10.159], [7.182, 2.453, 10.91], [5.825, 2.275, 11.831], [6.628, 7.547, 6.368], [4.476, 5.967, 9.633], [2.68, 0.35, 11.69], [4.092, 2.096, 9.784], [9.082, 7.845, 11.954], [4.367, 3.67, 6.086], [5.356, 9.299, 11.259], [7.978, 3.713, 11.577], [10.355, 5.016, 11.126], [8.722, 5.039, 11.012], [0.168, 7.51, 11.922], [2.022, 5.938, 5.918], [6.277, 7.185, 7.935], [8.688, 9.071, 10.957], [3.202, 4.806, 5.951], [3.911, 0.792, 6.621], [8.727, 9.536, 7.132], [6.541, 2.68, 9.406], [3.847, 7.892, 7.686], [1.572, 1.07, 14.219], [3.892, 2.138, 5.663], [4.679, 3.568, 7.675], [0.535, 7.675, 8.021], [0.061, 2.708, 6.212], [6.44, 5.81, 14.621], [7.195, 4.681, 5.713], [7.486, 8.92, 6.301], [1.434, 8.998, 8.264], [0.747, 5.16, 5.201], [8.748, 8.28, 13.468], [3.81, 9.864, 5.84], [0.179, 7.005, 9.442], [8.276, 1.246, 10.791], [6.345, 10.282, 10.446], [3.157, 1.858, 12.075], [7.202, 4.192, 7.251], [10.064, 4.243, 5.862], [8.251, 6.476, 11.608], [3.822, 5.738, 11.128], [5.148, 2.332, 8.603], [7.341, 6.294, 5.652], [0.371, 0.977, 8.467], [4.316, 2.631, 11.298], [2.06, 0.112, 10.23], [2.702, 7.331, 5.328], [9.688, 4.899, 7.314], [8.979, 2.593, 8.287], [5.714, 4.137, 5.235], [2.268, 6.177, 10.993], [3.995, 4.176, 11.393], [8.284, 5.031, 9.467], [9.943, 1.676, 7.336], [4.432, 6.392, 12.513], [5.21, 1.019, 7.617], [3.996, 9.93, 11.831], [9.908, 0.86, 23.957], [8.373, 6.568, 16.96], [6.517, 9.78, 20.296], [1.158, 3.253, 21.941], [2.911, 4.67, 22.422], [1.158, 2.007, 23.529], [8.164, 7.252, 23.532], [2.425, 3.399, 18.73], [6.41, 4.671, 22.422], [7.464, 3.636, 19.16], [5.48, 0.646, 15.744], [10.047, 5.795, 18.358], [1.175, 1.931, 18.109], [4.906, 9.366, 16.483], [8.447, 5.416, 19.606], [8.17, 8.502, 21.95], [1.248, 7.218, 15.765], [1.16, 5.781, 22.142], [9.911, 9.916, 22.435], [1.162, 8.502, 21.949], [8.152, 0.129, 19.348], [6.407, 1.8, 19.143], [9.914, 8.548, 23.912], [2.91, 8.55, 23.905], [8.159, 2.005, 23.527], [2.908, 3.303, 23.897], [6.139, 8.771, 12.589], [7.502, 4.91, 16.003], [9.909, 3.301, 23.902], [4.659, 0.532, 22.138], [8.955, 2.036, 19.046], [10.102, 7.074, 20.057], [4.114, 2.557, 17.486], [6.011, 7.036, 20.021], [4.839, 5.501, 19.159], [4.522, 2.514, 15.534], [4.661, 5.785, 22.134], [8.371, 8.55, 18.74], [6.407, 3.302, 23.893], [0.627, 4.033, 16.534], [2.908, 9.918, 22.431], [7.585, 1.181, 15.77], [2.914, 6.108, 23.95], [6.63, 2.95, 15.692], [8.162, 0.528, 22.143], [7.709, 10.489, 17.37], [3.909, 7.298, 18.511], [2.869, 9.256, 20.243], [2.909, 0.862, 23.953], [9.862, 9.904, 20.316], [1.157, 0.53, 22.144], [4.657, 3.258, 21.939], [6.409, 9.919, 22.431], [6.086, 8.254, 17.622], [6.411, 6.108, 23.95], [0.733, 9.644, 18.046], [8.165, 3.253, 21.941], [8.162, 5.781, 22.138], [8.028, 7.283, 20.26], [4.777, 8.719, 19.754], [4.658, 2.008, 23.523], [4.663, 7.254, 23.529], [9.91, 6.106, 23.955], [9.911, 4.668, 22.427], [4.044, 6.846, 15.392], [1.161, 7.253, 23.533], [6.722, 8.72, 15.384], [6.412, 8.55, 23.902], [3.233, 4.733, 20.104], [4.661, 8.507, 21.946], [6.407, 0.862, 23.951], [0.947, 8.626, 19.769], [4.637, 10.301, 18.318], [10.259, 3.335, 15.182], [2.774, 6.81, 16.893], [6.143, 4.471, 20.351], [7.328, 9.2, 13.8], [3.392, 1.974, 19.824], [1.603, 0.141, 12.87], [7.822, 8.338, 16.996], [0.645, 2.408, 14.0], [4.207, 4.159, 14.486], [3.233, 5.049, 17.519], [9.371, 8.836, 16.174], [2.963, 8.868, 16.585], [6.23, 4.666, 17.814], [4.765, 5.784, 14.157], [3.0, 1.474, 14.843], [0.723, 9.027, 16.323], [8.813, 4.074, 17.574], [1.246, 7.044, 18.252], [9.457, 2.001, 16.197], [0.473, 4.198, 19.073], [10.183, 2.777, 17.864], [4.704, 1.491, 18.846], [7.748, 0.383, 13.988], [8.96, 4.359, 14.707]]}, "structure_after_r2SCAN": {"cell_angstrom": [10.5, 10.5, 29.0], "elements": "O O O Si O O Si O O Si Si Si O O Si Si O Si O Si O Si Si Si O O Si O Si O O O Si Si O O Si O O Si O O Si O O O O O O O O O O Si O Si Si O O Si O O O O O O O O Si O O O O O O O Hf Hf Hf Hf Hf Hf O Hf O Hf O O O O Hf O Hf O O O Hf O O Hf O O O O O O Hf Hf O O O O Hf Hf O O O O O O O O O O Hf O O O O O Hf Hf Hf Hf O Hf O Hf O O O O O Hf O Ge Ta O Ge O O Ge O O O O O O Ge O Ta O O O O Ge Ge O O", "tags": "1001000010000011101111011111001000101000010000101111001100011000011101012112222121111112122211222211221111112121212121112122212122112222121212211111111111111111111111111", "positions_angstrom": [[0.213, -0.25, 14.941], [1.394, 6.51, 7.3], [8.62, 4.161, 5.043], [0.592, 6.366, 10.807], [8.257, 10.079, 8.582], [5.277, 7.773, 5.515], [3.845, 8.242, 6.082], [9.301, 0.424, 6.481], [4.809, 8.334, 10.022], [4.896, 7.31, 8.793], [1.675, 0.043, 8.668], [8.517, 4.153, 8.171], [9.757, 8.275, 7.214], [2.667, 0.768, 7.631], [7.902, 10.24, 10.159], [7.145, 2.416, 10.917], [5.784, 2.254, 11.828], [6.628, 7.547, 6.368], [4.49, 5.969, 9.636], [2.628, 0.338, 11.707], [4.076, 2.088, 9.776], [8.999, 7.806, 11.954], [4.367, 3.67, 6.086], [5.267, 9.276, 11.221], [7.932, 3.678, 11.572], [10.276, 4.98, 11.099], [8.648, 5.008, 11.01], [0.088, 7.455, 11.913], [2.022, 5.938, 5.918], [6.277, 7.185, 7.935], [8.641, 9.034, 10.945], [3.202, 4.806, 5.951], [3.911, 0.792, 6.621], [8.727, 9.536, 7.132], [6.534, 2.661, 9.406], [3.847, 7.892, 7.686], [0.967, 0.896, 14.079], [3.892, 2.138, 5.663], [4.679, 3.568, 7.675], [0.535, 7.675, 8.021], [0.061, 2.708, 6.212], [5.937, 5.758, 14.544], [7.195, 4.681, 5.713], [7.486, 8.92, 6.301], [1.434, 8.998, 8.264], [0.747, 5.16, 5.201], [8.602, 8.225, 13.46], [3.81, 9.864, 5.84], [0.084, 7.011, 9.413], [8.231, 1.206, 10.801], [6.294, 10.246, 10.429], [3.16, 1.823, 12.128], [7.202, 4.192, 7.251], [10.064, 4.243, 5.862], [8.171, 6.441, 11.595], [3.704, 5.706, 11.057], [5.148, 2.332, 8.603], [7.341, 6.294, 5.652], [0.371, 0.977, 8.467], [4.281, 2.61, 11.294], [2.104, 0.12, 10.208], [2.702, 7.331, 5.328], [9.688, 4.899, 7.314], [8.979, 2.593, 8.287], [5.714, 4.137, 5.235], [2.158, 6.082, 10.79], [3.961, 4.159, 11.369], [8.23, 5.018, 9.46], [9.943, 1.676, 7.336], [4.094, 6.428, 12.471], [5.21, 1.019, 7.617], [3.942, 9.907, 11.893], [9.072, 0.799, 23.774], [7.702, 6.43, 16.88], [5.664, 9.745, 20.119], [0.323, 3.192, 21.758], [2.075, 4.609, 22.239], [0.323, 1.947, 23.346], [7.329, 7.191, 23.349], [1.706, 3.292, 18.502], [5.575, 4.61, 22.238], [6.746, 3.55, 19.042], [4.811, 0.511, 15.456], [9.347, 5.742, 18.247], [0.421, 1.775, 18.166], [4.209, 9.219, 16.222], [7.763, 5.292, 19.514], [7.334, 8.441, 21.766], [0.604, 7.05, 15.525], [0.324, 5.72, 21.958], [9.076, 9.855, 22.252], [0.326, 8.441, 21.766], [7.333, 0.06, 19.199], [5.67, 1.714, 18.953], [9.079, 8.488, 23.728], [2.074, 8.49, 23.722], [7.324, 1.944, 23.344], [2.072, 3.242, 23.714], [6.063, 8.552, 12.418], [6.913, 4.727, 15.883], [9.073, 3.24, 23.719], [3.824, 0.471, 21.955], [8.208, 1.95, 18.948], [9.345, 7.051, 19.852], [3.453, 2.473, 17.271], [5.244, 6.97, 19.844], [4.113, 5.409, 18.95], [3.888, 2.427, 15.345], [3.826, 5.724, 21.951], [7.544, 8.473, 18.616], [5.572, 3.241, 23.71], [0.087, 3.711, 16.397], [2.072, 9.858, 22.248], [6.912, 1.045, 15.613], [2.079, 6.047, 23.767], [5.989, 2.833, 15.538], [7.326, 0.468, 21.96], [6.961, 10.423, 17.224], [3.139, 7.203, 18.358], [2.071, 9.218, 20.051], [2.074, 0.801, 23.77], [9.061, 9.856, 20.136], [0.322, 0.469, 21.961], [3.822, 3.197, 21.755], [5.574, 9.858, 22.247], [5.343, 8.118, 17.379], [5.576, 6.047, 23.766], [0.029, 9.636, 17.834], [7.33, 3.192, 21.758], [7.327, 5.72, 21.955], [7.252, 7.161, 20.112], [3.972, 8.647, 19.58], [3.823, 1.947, 23.34], [3.827, 7.194, 23.345], [9.075, 6.045, 23.771], [9.076, 4.607, 22.243], [3.522, 6.913, 15.281], [0.326, 7.192, 23.35], [6.212, 8.578, 15.207], [5.577, 8.489, 23.719], [2.488, 4.641, 19.858], [3.825, 8.446, 21.763], [5.572, 0.801, 23.768], [0.153, 8.644, 19.567], [3.909, 10.19, 18.064], [9.661, 3.077, 15.064], [2.089, 6.723, 16.687], [5.368, 4.389, 20.17], [7.089, 9.022, 13.747], [2.683, 1.882, 19.605], [1.405, 0.106, 12.719], [7.11, 8.18, 16.864], [-0.062, 2.142, 13.803], [3.641, 4.174, 14.409], [2.549, 4.971, 17.274], [8.691, 8.678, 16.107], [2.246, 8.779, 16.4], [5.57, 4.565, 17.65], [4.268, 5.783, 14.116], [2.262, 1.445, 14.844], [0.048, 8.857, 16.169], [8.169, 3.965, 17.462], [0.479, 7.081, 17.979], [8.785, 1.829, 16.113], [-0.201, 4.155, 18.894], [9.476, 2.641, 17.782], [3.979, 1.373, 18.626], [7.341, 0.236, 13.883], [8.405, 4.178, 14.632]]}, "run_times": ["melt and quench of 2 cells with the learned potential PET-MAD, 64 runs (169 atoms): 2,138 to 6,758 s each on 4 vCPUs (AMD EPYC, Intel Xeon).", "r²SCAN relaxation, 127 runs (169 atoms): 109 to 902 s each on 16 vCPUs (AMD EPYC, Intel Xeon).", "HSE06 single point, 4 runs (169 atoms): 449 to 876 s each on 16 vCPUs (AMD EPYC, Intel Xeon)."]}